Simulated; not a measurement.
{"formula": "Zr5CoAu2", "space_group": "Pbam", "property": "relaxed structure and formation energy", "method": {"name": "r²SCAN", "program": "our DFT code", "known_error": "On alloys and other crystals with few anions or none in our tests, it missed measured formation enthalpies by 0.05 eV per atom and volumes by 1.5% on average. Its competing phases and elements may have used any of our builds. Put on one zero, their energies agreed within 0.13 meV per atom in nine of ten, but about one magnetic run in fifty ended in another state."}, "notes": ["A learned potential took the relaxation's first steps, and DFT finished it. No distortion of lower symmetry was looked for, except any that an order of spins or orbitals brings, so the crystal may be unstable against one.", "The values with spin–orbit coupling rest on a further run, with no atom moved. All the others leave it out. In our tests on six compounds, our DFT code and VASP differed by 0.01 eV per atom on average in the coupling's effect on the formation energy.", "The hull is built from a list of measured and predicted phases of these elements, in the same method. Most of those were relaxed by a learned potential and then loosely by DFT, which in a few left the potential's cell as it was.", "In our tests the cohesive energies of 22 transition metals missed by 0.4 eV per atom on average, and a compound carries its elements' errors in proportion.", "The states at the Fermi level are averaged over about 0.1 eV.", "A label such as Zr1 counts that element's sites, in the structure's order.", "The formation energy is relative to ω-Zr (lower in r²SCAN than its usual form), ferromagnetic fcc Co (lower in r²SCAN than its usual form) and fcc Au.", "Our list of phases has no other structure of this formula, so none was compared.", "r²SCAN puts the magnetic metals Cr, Fe and Co too low in energy beside many of their compounds, so one that has been made can seem unstable, most of all where that element is among its competing phases. In our tests, the formation energies of CoSb, Co₂P, Zr₂Co, HfCo₂, FeGe, FeSi and Cr₃Si lay about 0.1 to 0.2 eV per atom above measured ones, but those of Pt's alloys with Cr or Fe (CrPt₃, FePt, FePt₃ and Fe₃Pt) lay about as far below."], "values": {"formation_energy_eV_per_atom": -0.356, "energy_above_hull_meV_per_atom": 62, "cohesive_energy_eV_per_atom": 5.36, "band_gap_eV": 0.0, "states_at_fermi_level_per_eV_per_atom": 0.93, "unenhanced_sommerfeld_coefficient_mJ_per_K2_per_mol_of_atoms": 2.18, "density_g_per_cm3": 9.28, "volume_Å3_per_atom": 20.34, "magnetic_order": "none", "formation_energy_with_spin_orbit_eV_per_atom": -0.394, "band_gap_with_spin_orbit_eV": 0.0, "states_at_fermi_level_with_spin_orbit_per_eV_per_atom": 0.91, "dimensions_of_bonding": 3, "is_polar": false, "nearest_neighbours_Å": {"Zr–Co": 2.5, "Zr–Au": 2.8}, "neighbours": {"Zr1": "4 Au at 2.80 Å and 8 Zr (4 at 3.22, 2 at 3.33 and 2 at 3.44 Å)", "Zr2": "1 Co at 2.50 Å, 4 Au at 2.93 Å and 10 Zr at 3.33 to 3.78 Å", "Zr3": "2 Co at 2.55 Å (107° apart), 3 Au (1 at 2.92, 1 at 3.09 and 1 at 3.18 Å) and 9 Zr at 3.03 to 3.66 Å", "Co": "6 Zr (2 at 2.50 and 4 at 2.55 Å) [octahedron, angles 73 to 107°]", "Au": "9 Zr at 2.80 to 3.18 Å"}, "shortest_distances_of_other_pairs_Å": {"Au–Au": 3.81}, "lowest_mixture_of_other_formulas": [{"formula": "Zr2Au", "space_group": "I4/mmm", "share_of_atoms": 0.75, "formation_energy_eV_per_atom": -0.452, "structure_is_from": "the Materials Project"}, {"formula": "ZrCo", "space_group": "Pm-3m", "share_of_atoms": 0.25, "formation_energy_eV_per_atom": -0.318, "structure_is_from": "the Materials Project"}], "energy_above_that_mixture_meV_per_atom": 62}, "structure": {"cell": {"a": 7.348, "b": 10.819, "c": 4.094}, "sites": [["Zr", "2a", 0, 0, 0], ["Zr", "4g", 0.1475, 0.2913, 0], ["Zr", "4h", 0.1776, 0.5707, 0.5], ["Co", "2c", 0, 0.5, 0], ["Au", "4h", 0.0728, 0.8309, 0.5]], "relaxed_in": "r²SCAN", "before_relaxation": {"source": "a calculated one from the Alexandria database", "space_group": "Pbam", "cell": {"a": 7.293, "b": 10.899, "c": 4.147}, "sites": [["Zr", "2a", 0, 0, 0], ["Zr", "4g", 0.1418, 0.2906, 0], ["Zr", "4h", 0.1815, 0.5714, 0.5], ["Co", "2c", 0, 0.5, 0], ["Au", "4h", 0.0789, 0.8303, 0.5]]}}, "notes_on_the_results": {"notes": ["No lower state came from starting with parallel or opposed spins."]}, "run_times": {"relaxation_and_ground_state": ["The learned potential PET-OMat, first guess at the structure, which DFT may not use (16 atoms): 7 s on 4 vCPUs (AMD EPYC).", "Our DFT code, r²SCAN single point, 4 runs (16 atoms): from 32 s (144 k-points, light settings) to 51 s (36 k-points, spin-polarised) on 4 vCPUs (Intel Xeon), summing to 2.6 min.", "Our DFT code, r²SCAN single point, 18 runs: from 9 s (16 atoms, 144 k-points, spin-polarised, light settings) to 86 s (32 atoms, 72 k-points, spin-polarised, light settings) on 16 vCPUs, summing to 11 min.", "Our DFT code, r²SCAN relaxation (16 atoms, 112 k-points, 7 steps): 12 s on 16 vCPUs (AMD EPYC).", "Our DFT code, r²SCAN single point with band energies (16 atoms, 144 k-points, bands at 156 k-points): 24 s on 16 vCPUs (Intel Xeon).", "Our DFT code, r²SCAN single point with density of states (16 atoms, 72 k-points, 576-point k-mesh for the density of states): 28 s on 16 vCPUs (Intel Xeon).", "Our DFT code, r²SCAN+SOC single point with density of states (16 atoms, 72 k-points, 576-point k-mesh for the density of states): 37 s on 16 vCPUs (AMD EPYC).", "Together these used 3.6 vCPU-hours."]}}